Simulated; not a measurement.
{"formula": "Y2RuSi2", "space_group": "C2/m", "property": "a calculation that gave no result", "of": {"calculation": "magnetocrystalline anisotropy", "settings": {"functional": "r2SCAN", "self-consistent": false}}, "method": {"name": "magnetocrystalline anisotropy, for the crystal as relaxed in r²SCAN", "program": "dft"}, "caution": "The crystal's structure or ground state is in some doubt; see the notes after the results.", "structure": {"cell": {"a": 10.661, "b": 4.212, "c": 10.07, "beta": 119.02}, "sites": [["Y", "4i", 0.0044, 0, 0.1761], ["Y", "4i", 0.1865, 0, 0.6073], ["Ru", "4i", 0.2708, 0, 0.1246], ["Si", "4i", 0.3503, 0, 0.9369], ["Si", "4i", 0.4981, 0, 0.6242]], "relaxed_in": "r²SCAN", "starting_structure": "a calculated one, made by putting other elements into a structure from the Materials Project or the Crystallography Open Database and relaxing it with the learned potential PET-OMat"}, "ground_state": {"method": "r²SCAN", "program": "dft", "energy_above_hull_meV_per_atom": 0, "magnetic_order": "ferromagnetic"}, "notes_on_the_results": {"notes": ["The anisotropy is not settled, since the spins' response to spin–orbit coupling could not be solved.", "The remaining notes are on the crystal's structure and ground state.", "DFT often gives a metal weak moments that the real one lacks, so this one's may not be real."]}, "run_times": {"this_calculation": ["r²SCAN single point with force-theorem magnetic anisotropy, stopped by an error (10 atoms, 225 k-points, spin-polarised): 48 s on 16 vCPUs (AMD EPYC)."]}}